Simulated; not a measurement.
{"formula": "Hf5N2", "space_group": "C2/c", "property": "Bader charges", "method": {"name": "r²SCAN, with Bader's analysis of the density", "program": "our DFT code", "known_error": "In our tests on over 100 crystals, our DFT code's and VASP's mean charges of an element differed by 0.01 e in the median, and by about 0.3 e at most, in perchlorates, where our DFT code's match a calculation with all the electrons."}, "notes": ["Sites are numbered by element in the order of the structure's list, and are given only where an element's atoms differ by 0.05 e or more.", "A Bader charge is not an oxidation state: in a salt it's usually smaller, and in an alloy it also counts how the atoms share the space.", "Our own script averages the atoms' charges, and gives any maximum of the density on a bond between two like atoms of a non-metal or metalloid to those atoms.", "Electrons between the atoms, as in an electride, count as an atom's unless the density has a maximum there.", "The values leave out spin–orbit coupling."], "structure": {"cell": {"a": 14.201, "b": 5.502, "c": 6.095, "beta": 104.47}, "sites": [["Hf", "4e", 0, 0.0885, 0.25], ["Hf", "8f", 0.1024, 0.4258, 0.9634], ["Hf", "8f", 0.2027, 0.0749, 0.6394], ["N", "8f", 0.1507, 0.2478, 0.3018]], "relaxed_in": "r²SCAN", "starting_structure": "a calculated one from the Alexandria database"}, "values": {"mean_charges_e": {"Hf": 0.8, "N": -2.0}, "charges_of_unlike_sites_e": {"Hf1": 0.54, "Hf2": 0.66, "Hf3": 1.07}, "mean_basin_volumes_Å3": {"Hf": 18.4, "N": 11.7}}, "ground_state": {"method": "r²SCAN", "program": "our DFT code", "energy_above_hull_meV_per_atom": 24, "magnetic_order": "none"}, "run_times": {"this_property": ["Our DFT code, r²SCAN single point with Bader charges (14 atoms, 420 k-points): 39 s on 16 vCPUs (AMD EPYC)."]}}